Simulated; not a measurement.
{"formula": "LiMg4Os2H13", "space_group": "P6_3/mmc", "property": "point defect", "of": {"defect": "H vacancy", "site": ["H", "2b", 0, 0, 0.25]}, "method": {"name": "r²SCAN supercell at one k-point, searched from several starting structures in PBEsol, corrected for its size, and set against HSE06's band edges", "program": "VASP 6.6.1, with our DFT code for the band edges and the permittivity, and pydefect 0.10.1 for the correction", "known_error": "Seven anion vacancies' levels were 0.6 eV from measured ones on average; formation energies were 0.5 eV off for Schottky and Frenkel pairs, nearly all in halides, and a like calculation of neutral oxygen vacancies was 0.8 eV off."}, "notes": ["Charges from +1 to −1 were calculated, in a supercell of 160 atoms whose images lie 9.4 Å apart. There, at one mean-value k-point, away from Γ, VASP relaxed nine defect structures with PBEsol, and then, with r²SCAN, the best at each charge that the defect held. A relaxation stops, often at its first step in the second functional, once it is predicted to gain under 4 meV more in the first or 8 meV in the second, and that gain is counted. One that runs out of steps may have up to 50 meV left. The size correction (after Kumagai and Oba) uses a static permittivity of 8.5 to 18.9 by axis. Of three sites it is on the one that is lowest at a charge of +1, by 1.67 and 1.74 eV in PBEsol. Its other charges were started only there, and on another site its levels may differ.", "In such a compound of Os, HSE06's gap may be too wide as well as too narrow, and the levels' depths err with it. The edges' error also passes into the formation energies of charged states, and of those with a shallow or localised carrier.", "The remaining notes are on the crystal's structure and ground state.", "The gap in r²SCAN is typically 20 to 30% too narrow, by our tests.", "With spin–orbit coupling a gap in r²SCAN is usually too narrow, so it needn't be nearer the real one than the gap without."], "caution": "Some of these results are doubtful; see the notes after them.", "structure": {"cell": {"a": 4.696, "c": 18.359}, "sites": [["Li", "2c", "1/3", "2/3", 0.25], ["Mg", "4e", 0, 0, 0.1493], ["Mg", "4f", "1/3", "2/3", 0.5525], ["Os", "4f", "1/3", "2/3", 0.1046], ["H", "2b", 0, 0, 0.25], ["H", "12k", 0.1648, 0.3296, 0.0514], ["H", "12k", 0.4992, 0.9984, 0.1604]], "relaxed_in": "r²SCAN", "starting_structure": "a calculated one from the Materials Project"}, "values": {"host_band_gap_eV": 4.59, "stable_charges": [1, 0, -1], "further_charges_may_be_stable": true, "transition_levels": [{"charges": "+1/0", "above_valence_band_eV": 3.16, "below_conduction_band_eV": 1.43}, {"charges": "0/-1", "above_valence_band_eV": 3.48, "below_conduction_band_eV": 1.11}], "formation_energy_with_fermi_level_at_valence_band_top_eV": {"+1": -2.35, "0": 0.81, "-1": 4.29}, "formation_energy_with_fermi_level_in_mid_gap_eV": -0.05, "growth_for_these_energies": {"chemical_potentials_from_elements_at_0_K_eV": {"H": -0.55}, "in_equilibrium_with": ["elemental Mg", "solid Li₄OsH₆ from the Materials Project", "solid Mg₂OsH₄ (structure by analogy)"]}, "unpaired_electrons": {"+1": 0, "0": 1, "-1": 0}, "capture_of_a_carrier": {"charge_before": 0, "captures": "hole", "zero_phonon_line_eV": 3.16, "relaxation_energy_eV": 1.16, "mean_phonon_energy_meV": 50, "huang_rhys_factor": 23.4, "classical_barrier_to_nonradiative_capture_eV": 0.85, "emission_peak_if_radiative_eV": 1.99, "emission_width_at_300_K_eV": 0.66}}, "ground_state": {"method": "r²SCAN", "program": "our DFT code", "energy_above_hull_meV_per_atom": 0, "magnetic_order": "none"}, "notes_on_the_results": {"notes": ["Aligned by the mean electrostatic potential, HSE06's valence-band top lies 0.60 eV below r²SCAN's, and its conduction-band bottom 0.28 eV above r²SCAN's, whose gap is 3.71 eV with the supercell's settings. These values leave out spin–orbit coupling, which narrows the ground state's gap by 0.13 eV. Unless it is said below, a deep level stays put while those edges move, so its depth changes by that edge's shift.", "At a charge of +1, its 2 nearest Mg (at first 1.85 Å away) move about 0.3 Å outwards. At a charge of 0, with one unpaired electron and 79% of the atoms' spin on two Mg and six Os, its 2 nearest Mg (at first 1.85 Å away) move about 0.05 Å inwards. At a charge of −1, its 2 nearest Mg (at first 1.85 Å away) move about 0.3 Å inwards.", "By these energies the crystal can't form from H₂ at 1000 K and 1 bar (−0.71 eV for H), so the growth that needs the least of that gas is taken, whether or not it is the best.", "At a charge of 0 the defect can capture a hole from the valence-band top, which frees 3.16 eV. The atoms then move, by 2.7 amu^½ Å in mass-weighted distance, and give 1.16 eV to phonons, so the emission peaks at 1.99 eV. Of that relaxation, 0.26 eV is the correction for the cell's size, mostly for the ions' polarisation beyond it. The motion and its forces are only those within the cell. By the forces that set off that motion, the phonons' mean energy is 50 meV, and so the Huang–Rhys factor is 23. That makes the band 0.57 eV wide at half its height in the cold, and 0.66 eV at 300 K. The two states' parabolas cross 0.85 eV up, which is the classical barrier to capture without light. Any error in HSE06's gap passes into these energies. Stiff modes rule the phonons' mean energy, so the Huang–Rhys factor is a lower bound. The hole is taken from its band's edge, though by this method it first traps itself in this crystal, by 0.83 eV, which would lower the zero-phonon line by as much. In our tests in GaN, this method's emission peaks were 0.15 to 0.9 eV too low.", "A separate search, for the crystal's doping limits, found this defect lower, with a formation energy at the valence-band top of 3.62 eV at a charge of −1, though perhaps on another site. So a stable charge or a level may be missing or wrong here.", "With the Fermi level less than 2.35 eV above the valence-band top, or less than 0.30 eV below the conduction-band bottom, its energy is below zero, so it would form until it had pushed the Fermi level back."]}, "run_times": {"this_property": ["Our DFT code, HSE06 single point with band energies (40 atoms, 16 k-points, bands at 1 k-point): 35 s on 16 vCPUs (AMD EPYC).", "Our DFT code, r²SCAN single point with band energies (40 atoms, 72 k-points, bands at 4 k-points): 14 s on 4 vCPUs (AMD EPYC).", "Our DFT code, r²SCAN DFPT Γ-point phonons, permittivity and Born charges with their ground state (40 atoms, 50 k-points, further k-points of its own for the field's response): 68 s on 16 vCPUs (AMD EPYC).", "pydefect, finite-size charge corrections, 10 runs: 2 to 6 s each on 4 vCPUs (AMD EPYC), summing to 29 s.", "Its runs, timed or not, include those on the perfect crystal, and any on an element, but not those behind its hull of competing phases."]}}